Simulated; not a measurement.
{"material": "amorphous SiO₂/largely crystalline HfO₂ with an oxide layer of 50% Dy and 50% Nd", "family": "dipole layers between amorphous silica and largely crystalline hafnia", "design": {"dopant": "Dy", "codopant": "Nd", "share": 50}, "added_cations_1e14_per_cm2": {"Dy": 3.63, "Nd": 3.63}, "method": "Learned potentials made this structure. NEP89 quenched the two films, and PET-MAD relaxed them, and then, with every mass set to 25 u, melted the middle of the stack at 5000 K, held it at 3200 K for 4.5 ps, cooled it to 1400 K in 9 ps and then to 100 K, and relaxed it. r²SCAN in our DFT code at 500 eV (PAW, Γ point, dipole correction) then relaxed it for up to 12 steps, towards 0.12 eV/Å. Atoms tagged 0 stayed where the potentials put them, and those tagged 2 moved as one body. The undoped stacks' and crystalline oxides' values were calculated beforehand in our DFT code, with the same PAW files. A threshold shift is the vacuum step of a blank, which is the same stack with a layer of HfO₂, less this stack's. The learned potential is poor for open 4f shells, so it melted Y in place of Dy, and only the DFT relaxation tells the two apart. There Dy is trivalent, with its 4f electrons held in the core, so their levels are left out of the gap. The learned potential is poor for open 4f shells, so it melted La in place of Nd, and only the DFT relaxation tells the two apart. There Nd is trivalent, with its 4f electrons held in the core, so their levels are left out of the gap.", "check_against_measurements": "This method missed its check: for six elements, differences between mean shifts were 0.32 V off, where 0.25 was allowed and predicting no change gives 0.44. That supports a large change's direction, and not its size. The other quantities are unchecked. Measured with Dy alone, in other stacks: about −0.25 V from a 1 nm cap, of which an unknown share reached the interface (Van Elshocht et al., Journal of Vacuum Science and Technology B 27, 209, 2009). No measured shift was compared for Nd.", "limits": "There is no silicon channel, gate metal or fixed charge, and the layer was put at the interface by hand. The potentials have no explicit long-range electrostatics. PET-MAD's energies favour large dipoles more than r²SCAN's do, so it probably exaggerates differences between layers. The slab's free faces can set its gap. The melt's height is fixed by an assumed volume for each oxide, which the added thickness mostly repeats.", "note": "This is one small glass. Its step scatters from glass to glass by 0.6 to 1.2 V, depending on the layer, so only the mean of many is a prediction. A state's shares are as our DFT code divides it among the atoms, and another division would give other shares.", "caution": "Some of these results are doubtful; see the notes after them.", "zero_of_the_shifts": "The blank only adds HfO₂ to HfO₂, which should shift nothing, yet its vacuum step lies 0.26 ± 0.05 V from that of the stack with no layer, for an unknown cause. So the zero of these shifts is unsure by about that much, and those from the blank were mostly more negative than the measured ones.", "threshold_shift_of_all_cells_V": {"mean": -0.592, "standard_error": 0.069, "cells": 128, "mean_from_the_stack_with_no_layer": -0.327}, "r2SCAN": {"vacuum_step_hafnia_less_silica_eV": -0.918, "slab_gap_eV": 4.174, "highest_filled_state_shares": {"O": 0.94, "Si": 0.01, "Hf": 0.05, "Nd": 0.0, "Dy": 0.0}, "lowest_empty_state_shares": {"O": 0.42, "Si": 0.0, "Hf": 0.55, "Nd": 0.02, "Dy": 0.02}, "threshold_shift_V": -0.859, "largest_force_left_eV_per_angstrom": 0.073, "dopants": {"Dy": {"effective_coordination_number": 5.74, "oxygen_bond_angstrom": 2.306, "share_of_its_oxygens_on_Si": 0.55, "share_of_its_oxygens_on_Hf": 0.64}, "Nd": {"effective_coordination_number": 4.74, "oxygen_bond_angstrom": 2.352, "share_of_its_oxygens_on_Si": 0.53, "share_of_its_oxygens_on_Hf": 0.41}}, "Si_O_Si_bridges": 39, "oxygens_on_one_Si": 18, "O_O_bonds": 0}, "structure_from_the_learned_potentials": {"cell_angstrom": [10.5, 10.5, 30.0], "elements": "O O Si O Si Si Si O O O O Si O O O O O O O Si O Si O Si O Si Si O O Si O Si O O O O O Si O O Si O Si Si O O Si O O O O Si Si O O O Si O Si O O O O O O O O Si O Si Si O O O O O Hf O O Hf Hf Hf O O Hf O O O O O Hf O O Hf Hf Hf Hf O O O O O Hf O Hf O O O Hf O O O O O O O Hf Hf Hf Hf Hf O Hf Hf O O O O O O Hf O O Hf O O O Hf O O Hf O O O Nd O O O Dy O O O O Nd Nd O Dy O O Dy O Dy O Nd", "tags": "10101110010010010110101010010010010000111011101000000100111001110110001011212111111121122221121212111121122121122222111111212111111121111221111111111111111111111111", "positions_angstrom": [[3.54, 1.213, 10.054], [4.858, 1.587, 7.746], [4.854, 6.708, 9.646], [4.294, 5.002, 6.824], [8.931, 1.27, 11.195], [3.414, 1.315, 11.665], [7.626, 4.321, 16.913], [9.667, 4.363, 6.228], [8.791, 8.791, 8.372], [2.652, 2.7, 11.989], [9.619, 6.216, 7.892], [8.195, 3.984, 6.849], [3.989, 5.718, 10.527], [8.882, 0.385, 5.277], [7.023, 5.058, 6.493], [0.155, 4.392, 9.846], [2.601, 3.229, 6.012], [10.002, 0.942, 12.364], [8.856, 2.829, 10.854], [2.325, 1.642, 6.113], [2.903, 8.459, 15.917], [7.65, 1.052, 6.123], [3.755, 8.408, 13.3], [9.894, 7.629, 8.628], [4.531, 10.35, 15.796], [5.708, 5.776, 7.081], [1.197, 8.036, 6.352], [1.079, 9.987, 14.494], [0.794, 8.129, 7.95], [0.125, 5.529, 6.798], [5.541, 7.863, 10.566], [8.999, 10.402, 8.377], [2.305, 1.253, 7.716], [2.913, 1.53, 14.762], [0.942, 1.291, 5.37], [7.701, 0.554, 7.675], [5.988, 5.991, 8.668], [3.509, 1.893, 8.623], [6.196, 9.445, 12.697], [7.897, 7.826, 11.584], [4.558, 7.18, 13.996], [0.524, 9.231, 5.5], [6.317, 8.039, 11.952], [4.43, 8.796, 16.372], [4.889, 1.162, 12.286], [8.339, 3.732, 8.446], [0.082, 5.534, 13.693], [3.242, 3.494, 8.632], [4.696, 9.592, 7.189], [5.389, 7.23, 6.419], [7.774, 2.646, 6.07], [4.857, 0.524, 6.488], [4.173, 8.086, 7.096], [8.229, 5.332, 10.462], [3.883, 7.493, 8.59], [3.593, 0.827, 5.504], [9.094, 4.063, 9.848], [6.052, 0.916, 18.389], [8.851, 6.572, 11.226], [1.544, 5.079, 7.458], [6.196, 0.616, 5.589], [7.419, 0.816, 11.499], [9.386, 6.157, 12.703], [10.005, 7.326, 10.269], [0.556, 6.672, 5.731], [9.34, 0.377, 9.878], [5.926, 6.912, 13.077], [10.387, 0.167, 5.857], [2.803, 8.039, 6.236], [2.924, 4.26, 7.227], [6.353, 0.569, 12.679], [10.269, 0.291, 7.467], [4.93, 2.699, 21.32], [8.686, 0.911, 21.878], [6.011, 4.522, 22.899], [8.888, 5.102, 17.763], [1.736, 6.268, 23.876], [4.887, 6.266, 21.478], [0.683, 4.2, 13.002], [1.408, 6.531, 20.127], [5.634, 6.502, 19.015], [3.034, 10.008, 14.276], [6.697, 4.145, 18.265], [10.022, 7.682, 16.758], [9.421, 1.02, 23.654], [7.273, 2.769, 20.31], [1.722, 2.755, 18.317], [6.009, 1.022, 22.907], [8.207, 2.769, 24.001], [3.065, 8.02, 23.838], [6.899, 6.274, 22.281], [4.93, 8.722, 17.861], [0.471, 8.426, 19.9], [1.736, 9.766, 23.88], [4.02, 8.065, 21.952], [6.899, 2.771, 22.282], [2.576, 1.699, 16.748], [8.205, 6.264, 23.996], [8.2, 2.846, 16.546], [7.226, 5.93, 20.278], [10.231, 5.217, 15.234], [8.573, 8.263, 21.811], [9.423, 4.52, 23.641], [8.909, 9.241, 18.748], [5.514, 2.669, 19.226], [3.061, 1.018, 23.827], [10.484, 2.762, 22.938], [2.21, 4.507, 20.23], [6.899, 9.772, 22.284], [8.466, 4.435, 21.9], [2.436, 6.311, 21.981], [8.204, 9.766, 24.007], [10.483, 6.267, 22.94], [10.483, 9.766, 22.949], [6.008, 8.022, 22.908], [0.696, 4.515, 24.714], [3.849, 4.544, 21.789], [3.961, 0.988, 22.035], [6.748, 9.462, 18.616], [8.493, 4.365, 19.823], [3.096, 4.552, 18.173], [7.075, 5.215, 15.744], [9.421, 8.02, 23.65], [9.264, 7.226, 18.469], [3.063, 4.522, 23.826], [1.54, 6.015, 18.184], [4.634, 4.549, 19.663], [2.455, 9.786, 21.967], [4.228, 2.739, 17.554], [3.665, 5.957, 14.398], [2.149, 9.843, 19.661], [4.91, 9.828, 21.545], [0.696, 1.02, 24.723], [1.287, 2.504, 20.229], [3.008, 7.991, 20.051], [7.519, 9.89, 16.619], [9.953, 5.985, 19.976], [1.735, 2.767, 23.874], [0.695, 8.014, 24.721], [5.912, 8.15, 20.01], [9.45, 9.834, 20.646], [10.056, 3.184, 19.523], [0.526, 0.568, 20.205], [2.443, 2.715, 22.003], [2.072, 4.71, 11.028], [4.202, 6.069, 17.596], [5.34, 7.847, 15.355], [7.286, 7.298, 17.894], [1.083, 2.051, 13.601], [6.806, 1.152, 14.07], [7.415, 10.188, 20.388], [2.447, 0.209, 12.372], [9.114, 8.942, 14.368], [10.001, 10.012, 16.33], [0.005, 8.961, 12.764], [0.573, 1.85, 15.944], [0.051, 3.705, 16.981], [2.035, 10.493, 17.729], [1.071, 6.826, 13.705], [2.015, 6.378, 15.774], [3.129, 1.11, 20.086], [6.484, 1.199, 16.14], [2.177, 4.184, 16.344], [7.738, 7.359, 15.355]]}, "structure_after_r2SCAN": {"cell_angstrom": [10.5, 10.5, 30.0], "elements": "O O Si O Si Si Si O O O O Si O O O O O O O Si O Si O Si O Si Si O O Si O Si O O O O O Si O O Si O Si Si O O Si O O O O Si Si O O O Si O Si O O O O O O O O Si O Si Si O O O O O Hf O O Hf Hf Hf O O Hf O O O O O Hf O O Hf Hf Hf Hf O O O O O Hf O Hf O O O Hf O O O O O O O Hf Hf Hf Hf Hf O Hf Hf O O O O O O Hf O O Hf O O O Hf O O Hf O O O Nd O O O Dy O O O O Nd Nd O Dy O O Dy O Dy O Nd", "tags": "10101110010010010110101010010010010000111011101000000100111001110110001011212111111121122221121212111121122121122222111111212111111121111221111111111111111111111111", "positions_angstrom": [[3.555, 1.173, 10.029], [4.858, 1.587, 7.746], [4.845, 6.699, 9.646], [4.294, 5.002, 6.824], [8.782, 1.33, 11.163], [3.244, 1.268, 11.61], [7.534, 4.505, 16.764], [9.667, 4.363, 6.228], [8.791, 8.791, 8.372], [2.511, 2.676, 11.876], [9.619, 6.216, 7.892], [8.195, 3.984, 6.849], [3.973, 5.711, 10.516], [8.882, 0.385, 5.277], [7.023, 5.058, 6.493], [0.185, 4.458, 9.762], [2.601, 3.229, 6.012], [9.772, 0.922, 12.376], [8.964, 2.882, 10.841], [2.325, 1.642, 6.113], [2.826, 8.593, 15.773], [7.65, 1.052, 6.123], [3.81, 8.573, 13.189], [9.894, 7.629, 8.628], [4.413, 10.536, 15.716], [5.708, 5.776, 7.081], [1.197, 8.036, 6.352], [0.982, 10.104, 14.418], [0.794, 8.129, 7.95], [0.125, 5.529, 6.798], [5.533, 7.864, 10.551], [8.999, 10.402, 8.377], [2.305, 1.253, 7.716], [2.748, 1.638, 14.602], [0.942, 1.291, 5.37], [7.701, 0.554, 7.675], [5.988, 5.991, 8.668], [3.509, 1.893, 8.623], [6.319, 9.56, 12.554], [7.93, 7.9, 11.462], [4.579, 7.348, 13.915], [0.524, 9.231, 5.5], [6.37, 8.121, 11.885], [4.319, 8.983, 16.279], [4.645, 1.023, 12.385], [8.339, 3.732, 8.446], [0.107, 5.682, 13.622], [3.242, 3.494, 8.632], [4.696, 9.592, 7.189], [5.389, 7.23, 6.419], [7.774, 2.646, 6.07], [4.857, 0.524, 6.488], [4.173, 8.086, 7.096], [8.274, 5.373, 10.44], [3.883, 7.493, 8.59], [3.593, 0.827, 5.504], [9.134, 4.108, 9.817], [5.943, 1.072, 18.259], [8.879, 6.626, 11.193], [1.544, 5.079, 7.458], [6.196, 0.616, 5.589], [7.189, 1.13, 11.361], [9.362, 6.274, 12.693], [10.063, 7.36, 10.262], [0.556, 6.672, 5.731], [9.231, 0.383, 9.894], [6.005, 7.071, 13.089], [10.387, 0.167, 5.857], [2.803, 8.039, 6.236], [2.924, 4.26, 7.227], [6.24, 0.678, 12.592], [10.269, 0.291, 7.467], [4.736, 2.831, 21.167], [8.491, 1.063, 21.754], [5.798, 4.66, 22.773], [8.762, 5.275, 17.666], [1.523, 6.406, 23.75], [4.672, 6.409, 21.376], [0.685, 4.344, 12.908], [1.249, 6.632, 19.98], [5.462, 6.694, 18.865], [2.94, 10.12, 14.155], [6.568, 4.263, 18.082], [9.842, 7.87, 16.665], [9.208, 1.157, 23.528], [7.117, 2.928, 20.199], [1.558, 2.888, 18.203], [5.796, 1.159, 22.781], [7.994, 2.907, 23.875], [2.852, 8.158, 23.712], [6.686, 6.412, 22.155], [4.782, 8.869, 17.779], [0.277, 8.538, 19.746], [1.523, 9.903, 23.754], [3.803, 8.208, 21.836], [6.686, 2.908, 22.156], [2.43, 1.882, 16.585], [7.992, 6.401, 23.87], [8.117, 3.031, 16.398], [6.999, 6.039, 20.147], [10.326, 5.364, 15.172], [8.373, 8.412, 21.682], [9.21, 4.658, 23.515], [8.75, 9.437, 18.639], [5.398, 2.827, 19.09], [2.848, 1.155, 23.701], [10.271, 2.899, 22.812], [2.102, 4.631, 20.114], [6.686, 9.909, 22.158], [8.26, 4.598, 21.779], [2.216, 6.446, 21.857], [7.992, 9.903, 23.881], [10.27, 6.405, 22.814], [10.27, 9.903, 22.823], [5.796, 8.159, 22.782], [0.483, 4.652, 24.588], [3.671, 4.684, 21.691], [3.749, 1.122, 21.908], [6.612, 9.637, 18.51], [8.338, 4.528, 19.697], [2.98, 4.649, 18.075], [7.042, 5.433, 15.602], [9.208, 8.158, 23.524], [9.134, 7.421, 18.378], [2.85, 4.659, 23.7], [1.351, 6.037, 18.037], [4.521, 4.717, 19.511], [2.246, 9.909, 21.845], [4.083, 2.843, 17.472], [3.71, 6.1, 14.296], [1.944, 9.972, 19.496], [4.702, 9.962, 21.416], [0.483, 1.158, 24.597], [1.124, 2.622, 20.103], [2.816, 8.112, 19.904], [7.41, 10.06, 16.49], [9.788, 6.138, 19.885], [1.522, 2.904, 23.748], [0.482, 8.152, 24.595], [5.788, 8.292, 19.916], [9.268, 9.989, 20.543], [9.898, 3.336, 19.443], [0.346, 0.701, 20.1], [2.25, 2.843, 21.887], [2.058, 4.683, 10.985], [3.987, 6.224, 17.432], [5.282, 8.049, 15.301], [7.144, 7.49, 17.784], [0.887, 2.121, 13.518], [6.708, 1.299, 13.959], [7.231, 10.36, 20.281], [2.2, 0.191, 12.235], [9.012, 9.068, 14.3], [9.9, 10.146, 16.171], [-0.073, 9.058, 12.709], [0.412, 2.004, 15.795], [-0.054, 3.885, 16.885], [1.814, 10.643, 17.582], [1.087, 6.983, 13.59], [2.072, 6.435, 15.668], [2.919, 1.215, 19.962], [6.413, 1.39, 16.032], [2.146, 4.188, 16.207], [7.604, 7.632, 15.353]]}, "notes_on_the_results": {"known_limit": "Where our DFT code holds a lanthanide's 4f shell in the core, it uses pslibrary's PAW files with an added f projector. That projector was set by agreement with VASP, so a repeat in VASP isn't wholly independent. "}, "run_times": ["melt and quench of 2 cells with the learned potential PET-MAD, 64 runs (164 atoms): 3,372 to 6,911 s each on 4 vCPUs (AMD EPYC).", "r²SCAN relaxation in our DFT code, 128 runs (164 atoms): 130 to 1,704 s each on 16 vCPUs (AMD EPYC, Intel Xeon).", "HSE06 single point in our DFT code, 4 runs (164 atoms): 450 to 790 s each on 16 vCPUs (AMD EPYC)."]}